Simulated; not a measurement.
{"formula": "ScSb2S4Br", "space_group": "C2/m", "property": "one free layer's structure and bands, and the energy to peel it off the crystal", "method": {"name": "r²SCAN+rVV10, with HSE06 for the gap that is marked so", "program": "dft", "known_error": "In our tests its exfoliation energies lay within the wide scatter of measurements for three crystals and 35% under the one measurement for a fourth, the gaps of 11 monolayers were on average a fifth narrower than tunnelling spectra give on a substrate (which itself narrows them), and the ionisation energies of three dichalcogenides were within 0.15 eV of the usual values on a substrate, so that with the narrow gaps their affinities came out 0.4 to 0.6 eV too large, while wide-gap BN's ionisation energy was 1.5 eV too small. Those tests were all without HSE06."}, "notes": ["X lies along the layer's a, and Y along its b.", "The layer's other figures leave out spin–orbit coupling.", "The shortest contact between the crystal's layers is S–S.", "The layer was relaxed with about 14 Å of vacuum between its images, keeping its symmetry, and wasn't tested for distortions or unstable vibrations. Its cell is converged to about 0.3% by its stress, with any steps made between relaxations in fixed cells.", "The space group and the ground state are the bulk crystal's, as are the sizes of the errors in the later notes, though their warnings about the method hold for the layer too.", "The remaining notes are on the crystal's structure and ground state.", "The gap in r²SCAN+rVV10 is typically 20 to 30% too narrow, by our tests."], "caution": "Some of these results are doubtful; see the notes after them.", "structure": {"free_layer": {"layer_group_in_its_standard_setting": "p2_1/m11", "cell": {"a": 3.792, "b": 17.771, "gamma": 90.0}, "columns": ["element", "x", "y", "height_Å"], "atoms": [["Sc", 0.25, 0.9182, -0.155], ["Sc", 0.75, 0.0818, 0.155], ["Sb", 0.75, 0.4707, -1.659], ["Sb", 0.25, 0.2858, -0.27], ["Sb", 0.75, 0.7142, 0.27], ["Sb", 0.25, 0.5293, 1.659], ["S", 0.25, 0.372, -2.279], ["S", 0.75, 0.2123, -1.313], ["S", 0.25, 0.042, -1.302], ["S", 0.25, 0.5755, -0.621], ["S", 0.75, 0.4245, 0.621], ["S", 0.75, 0.958, 1.302], ["S", 0.25, 0.7877, 1.313], ["S", 0.75, 0.628, 2.279], ["Br", 0.75, 0.8519, -1.793], ["Br", 0.25, 0.1481, 1.793]], "relaxed_in": "r²SCAN+rVV10"}, "bulk_crystal": {"cell": {"a": 20.238, "b": 3.82, "c": 11.735, "beta": 119.15}, "sites": [["Sc", "4i", 0.1646, 0, 0.4417], ["Sb", "4i", 0.206, 0, 0.0986], ["Sb", "4i", 0.454, 0, 0.2141], ["S", "4i", 0.0385, 0, 0.2162], ["S", "4i", 0.181, 0, 0.8704], ["S", "4i", 0.2913, 0, 0.6457], ["S", "4i", 0.3983, 0, 0.9735], ["Br", "4i", 0.3931, 0, 0.4637]], "relaxed_in": "r²SCAN+rVV10", "starting_structure": "a guess, made by putting other elements into another crystal's structure, and relaxing or resizing it with learned potentials"}}, "values": {"exfoliation_energy_meV_per_Å2": 25.9, "exfoliation_energy_meV_per_atom": 110, "exfoliation_energy_without_relaxing_the_layer_meV_per_Å2": 31.6, "layer_band_gap_eV": 1.82, "layer_gap_is_direct": null, "layer_least_direct_gap_eV": 1.82, "layer_least_direct_gap_at": "Γ", "layer_band_gap_hse06_eV": 2.28, "layer_band_gap_with_spin_orbit_eV": 1.76, "layer_ionisation_energy_eV": 6.05, "layer_electron_affinity_eV": 4.23, "layer_magnetic_order": "none", "layer_thickness_between_outermost_nuclei_Å": 4.56, "layer_strain_when_freed_percent": {"least": -0.8, "greatest": 0.0}, "layer_spacing_in_the_crystal_Å": 5.83, "shortest_contact_between_layers_Å": 3.37}, "ground_state": {"method": "r²SCAN+rVV10", "program": "dft", "energy_above_hull_meV_per_atom": 0, "magnetic_order": "none"}, "notes_on_the_results": {"notes": ["The layer's gap comes out indirect, with its valence top at Γ and its conduction bottom at Y, but by under 0.1 eV, too little for the method to settle.", "In HSE06, by the DFT code, at the same positions and without spin–orbit coupling, the layer's gap is 2.28 eV, direct or nearly so. The crystal's gap in HSE06 is 2.24 eV.", "In the DFT code's r²SCAN+rVV10, the layer's gap is 1.76 eV with spin–orbit coupling and 1.81 eV without."]}, "run_times": {"this_property": ["r²SCAN+rVV10 single point, 12 runs (16 atoms, 60 k-points): 5 to 26 s each on 16 vCPUs, summing to 2.6 min.", "r²SCAN+rVV10 single point, 3 runs (16 atoms, cell with vacuum): from 31 s (6 k-points) to 55 s (12 k-points) on 4 vCPUs (Intel Xeon), summing to 2.0 min.", "r²SCAN+rVV10 relaxation in a fixed cell, 4 runs (16 atoms, 12 k-points, cell with vacuum): from 9 s (6 steps) to 41 s (7 steps) on 16 vCPUs, summing to 71 s.", "r²SCAN+rVV10 single point with band energies, 4 runs (16 atoms, cell with vacuum): from 11 s (8 k-points, bands at 30 k-points) to 44 s (8 k-points, bands at 56 k-points) on 16 vCPUs, summing to 2.0 min.", "HSE06 single point with band energies (16 atoms, 5 k-points, bands at 3 k-points, cell with vacuum): 48 s on 32 vCPUs (Intel Xeon).", "HSE06 single point with band energies (16 atoms, 24 k-points, bands at 3 k-points): 13 s on 16 vCPUs (AMD EPYC).", "r²SCAN+rVV10+SOC single point with band energies (16 atoms, 6 k-points, bands at 13 k-points, cell with vacuum): 68 s on 16 vCPUs (Intel Xeon).", "Together these used 2.5 vCPU-hours."]}}